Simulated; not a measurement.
{"formula": "MgCl2", "space_group": "R-3m", "property": "orbital make-up of the electronic states", "method": {"name": "r²SCAN+rVV10, with Löwdin's projections of the states", "program": "our DFT code", "known_error": "In our tests on 61 crystals, our DFT code and VASP agreed within 0.05 eV on a centre and 1 point on a share nine times in ten, but another choice of orbitals often changes a share by 10 to 60% of itself, and typically moves a centre by 0.1 eV, or by 0.3 for an early metal's d and 0.7 for a metal's p."}, "notes": ["Our DFT code projects the states on free atoms' orbitals, made orthogonal by Löwdin's method, and our own script averages over energy, so counts and shares are approximate.", "A shell's centre is the mean energy of the middle 80% of its filled states, over all its element's atoms, and its marks are the means around their 10% and 90% points. Its count includes its share of the bonds, so a formally empty shell has one too.", "Energies are from the valence-band top, and states are counted down to −17 eV. A shell may have gaps between its marks, so its centre is a mean and needn't be a level. Weight in a distant band can pull a mark far out, and the centre too.", "The shares of the highest filled and the lowest empty state are means over any states that are degenerate with them. Those within 0.3 eV can differ, since a flatter band nearby can outweigh that state.", "The remaining notes are on the crystal's structure and ground state.", "The gap of a halide in r²SCAN+rVV10 is typically 25 to 35% too narrow, by our tests."], "caution": "Some of these results are doubtful; see the notes after them.", "structure": {"cell": {"a": 3.624, "c": 17.513}, "sites": [["Mg", "3a", 0, 0, 0], ["Cl", "6c", 0, 0, 0.2553]], "relaxed_in": "r²SCAN+rVV10", "starting_structure": "a calculated one from the Materials Project"}, "values": {"filled_shells": {"Cl 3p": {"electrons_per_atom": 5.7, "centre_eV": -1.52, "lower_mark_eV": -3.0, "upper_mark_eV": -0.5}}, "shares_within_0.3_eV_of_the_valence_band_top_percent": {"Cl 3p": 99, "the rest": 1}, "shares_within_0.3_eV_of_the_conduction_band_bottom_percent": {"Cl 3p": 9, "the rest": 91}, "shares_of_the_highest_filled_state_percent": {"Cl 3p": 100}, "shares_of_the_lowest_empty_state_percent": {"Cl 3p": 7, "the rest": 93}}, "ground_state": {"method": "r²SCAN+rVV10", "program": "our DFT code", "energy_above_hull_meV_per_atom": 0, "magnetic_order": "none"}, "notes_on_the_results": {"notes": ["The rest of the states lies in shells that aren't named, such as most elements' outer s, or in no orbital, as between the atoms. At the conduction-band bottom it is so large that the named shells are a poor description. Most metals' empty p shells aren't projected on, so their neighbours' counts and shares take in part of that weight."]}, "run_times": {"this_property": ["Our DFT code, r²SCAN+rVV10 single point with density of states (3 atoms, 8×8×8 k-mesh, 18×18×18 k-mesh for the density of states): 14 s on 4 vCPUs (AMD EPYC)."]}}